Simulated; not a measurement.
{"material": "amorphous In₇₀Si₂₁Zn₉ oxide", "nominal_atomic_percent": {"In": 27.34, "O": 60.94, "Si": 8.2, "Zn": 3.52}, "how_its_cells_were_made": "The learned potential PET-MAD-S 1.6 cooled 6 melts of about 102 atoms (starting temperature 3000 to 3900 K) at 67 to 85 K/ps, with its pressure corrected to DFT's, to 45% of their starting temperature, and then to 300 K in a few ps. VASP, in r²SCAN+rVV10 without spin, then relaxed each glass's atoms and volume at 0 K. Springs kept the hot anions from pairing. So fast a quench leaves more disorder than a real glass has, and the composition may really crystallise or unmix.", "cell": "Number 6 of 6. One cell's values scatter about the glass's.", "atoms_in_the_cell": {"In": 28, "O": 62, "Si": 8, "Zn": 4}, "structure": {"method": "A learned potential's quench, last relaxed in r²SCAN+rVV10 by our DFT code.", "cubic_cell_side_angstrom": 10.902, "positions_angstrom": {"In": [[1.28, 1.48, 3.03], [9.5, 3.36, 8.82], [3.53, 10.15, 10.02], [4.97, 8.23, 6.77], [8.17, 6.78, 3.69], [4.68, 1.44, 3.78], [7.15, 2.5, 6.28], [8.83, 1.4, 3.63], [3.04, 6.47, 0.93], [10.38, 3.88, 4.98], [0.22, 6.87, 2.57], [10.22, 6.64, 6.34], [6.55, 8.44, 9.87], [5.99, 0.12, 1.2], [7.0, 0.58, 8.83], [5.48, 7.84, 2.0], [8.1, 5.51, 0.45], [10.21, 9.45, 4.49], [4.48, 5.85, 9.11], [3.7, 2.94, 0.49], [3.14, 5.0, 3.49], [10.63, 0.97, 6.56], [0.53, 0.94, 10.62], [0.14, 3.97, 1.17], [7.68, 5.77, 7.83], [2.37, 9.31, 2.43], [1.49, 9.1, 7.68], [6.19, 4.08, 2.73]], "O": [[0.72, 7.39, 9.14], [3.64, 7.19, 2.81], [7.74, 3.56, 1.41], [0.04, 4.75, 9.92], [3.64, 9.14, 5.49], [4.08, 9.65, 1.21], [4.95, 4.67, 4.49], [1.37, 5.19, 7.77], [9.73, 9.72, 0.21], [5.59, 10.35, 10.06], [6.38, 4.4, 6.78], [0.22, 1.9, 8.67], [10.56, 2.9, 3.01], [6.82, 6.09, 2.05], [7.02, 1.67, 10.57], [8.32, 7.5, 10.75], [10.74, 0.53, 4.3], [0.86, 2.69, 6.06], [4.9, 7.13, 10.87], [6.64, 8.27, 3.67], [1.81, 10.81, 6.48], [3.56, 8.89, 8.34], [9.66, 2.38, 0.06], [4.3, 4.59, 1.66], [4.73, 3.81, 9.59], [2.71, 10.9, 3.83], [5.74, 10.59, 3.41], [6.46, 9.63, 6.0], [1.42, 10.17, 9.62], [2.89, 2.78, 3.7], [8.98, 7.96, 5.24], [10.27, 5.83, 4.35], [2.14, 5.05, 5.32], [3.68, 1.51, 9.69], [9.52, 4.63, 6.97], [9.07, 2.3, 5.44], [8.23, 10.39, 4.27], [5.0, 1.88, 1.74], [6.56, 2.35, 4.21], [6.05, 7.03, 8.42], [3.71, 6.32, 7.17], [6.2, 6.78, 5.81], [7.69, 9.62, 8.6], [8.43, 1.77, 7.84], [1.32, 7.36, 6.42], [0.92, 8.46, 3.71], [9.81, 5.56, 1.56], [1.64, 2.6, 0.67], [4.01, 1.03, 5.71], [7.94, 4.59, 9.52], [8.11, 0.97, 1.79], [5.65, 1.85, 7.82], [9.27, 8.14, 2.34], [7.11, 9.22, 1.1], [1.6, 5.29, 2.1], [1.46, 7.89, 1.02], [9.01, 7.28, 7.85], [7.48, 4.95, 4.45], [2.54, 5.59, 10.01], [3.32, 3.12, 7.52], [10.31, 9.81, 6.76], [1.21, 0.06, 1.51]], "Si": [[2.25, 6.02, 6.59], [6.74, 9.72, 4.4], [1.07, 5.82, 9.29], [8.15, 2.16, 0.69], [3.05, 10.62, 5.45], [4.39, 2.52, 8.59], [8.69, 8.71, 0.92], [6.15, 5.26, 5.4]], "Zn": [[0.36, 8.71, 10.56], [2.82, 2.72, 5.67], [8.43, 8.98, 6.99], [1.45, 3.15, 7.93]]}}, "density": {"method": "The volume that VASP's r²SCAN+rVV10 gave after the learned potential's quench.", "known_error": "It was 4% from the measured density (root mean square) in 45 oxide glasses and dense films.", "g_per_cm3": 6.02}, "thermal_conductivity": {"method": "Calculated by the harmonic theory of Allen and Feldman, in r²SCAN+rVV10 without spin, by our plane-wave PAW DFT code. That relaxed the cell's atoms again at its volume, to 0.003 eV/Å, and found its force constants by perturbation theory, at 500 eV and Γ. They were interpolated to 4×4×4 wavevectors, with the long-ranged forces of the Born charges. A mode's diffusivity sums its couplings to the others by the heat flux, and we gave that sum's delta function a Gaussian's standard deviation of 1.1 meV, which is four spacings of the lower half of the modes. The modes have Bose–Einstein statistics, and the structure is frozen at every temperature. Anharmonicity, the long free paths of sound waves, any electrons' heat and a film's interfaces are left out.", "known_error": "It usually reads low, and it failed its check on films. For about 55 bulk oxide glasses at room temperature, it gave a median 0.8 of the measured value, and 0.65 to 1.1 for eight in ten. About a quarter of those were measured as diffusivities, which we multiplied by our own heat capacities. For 19 oxide and nitride films the median was 0.8 too, but that range was 0.5 to 1.6, and it predicted the changes between one laboratory's films no better than assuming none. In–Zn and In–Ga–Zn oxides read 0.45 to 0.75, and no oxide of Hf or Zr could be checked. Other temperatures are nearly unchecked, and the cold values can be much lower still, as Si₃N₄'s was at 100 K.", "at_300_k_w_per_m_k": 0.678, "along_x_y_and_z_at_300_k_w_per_m_k": [0.662, 0.697, 0.676], "by_temperature_w_per_m_k": {"100 K": 0.392, "150 K": 0.508, "200 K": 0.587, "250 K": 0.641, "300 K": 0.678, "400 K": 0.724, "500 K": 0.749, "600 K": 0.764}}, "dielectric_response": {"method": "Perturbation theory in r²SCAN+rVV10 by our DFT code, on a shifted 2×2×2 mesh, with the ions' part from the harmonic modes at Γ. One soft mode can dominate that part in a cell.", "known_error": "These weren't themselves checked against measurements. In 356 oxide cells both constants were a median 2% above those of a method in VASP, whose static constant erred by about 25% against measured oxides. That one was 1.6 to 1.8 times too high for five of nine films with much La or Zr, and only 0.4 to 0.6 of the four highest measured constants, those of Nb₂O₅, SrTa₂O₆, LaLuO₃ and a bismuth borate.", "electronic_dielectric_constant": 3.95, "static_dielectric_constant": 13.2, "mean_born_charges_e": {"In": 3.26, "O": -2.03, "Si": 3.24, "Zn": 2.14}}, "run_times": ["r²SCAN+rVV10 relaxation, perturbation theory with a field and Allen–Feldman sums in our DFT code (102 atoms): 689 s on 16 vCPUs (AMD EPYC)."]}